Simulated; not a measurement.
{"formula": "C16H12N2S2", "space_group": "P2_1/m", "property": "relaxed structure and formation energy", "method": {"name": "r²SCAN+rVV10", "program": "dft", "known_error": "On molecular and organic crystals with hydrogen in our tests, none with a Hubbard U, it put 14 formation energies 0.1 eV per atom below their measured enthalpies, and made volumes 5% too small, on average. Its competing phases and elements may have used any of our builds. Put on one zero, their energies agreed within 0.13 meV per atom in nine of ten, but about one magnetic run in fifty ended in another state."}, "notes": ["A learned potential took the relaxation's first steps, and DFT finished it. No distortion of lower symmetry was looked for, except any that an order of spins or orbitals brings, so the crystal may be unstable against one.", "The hull is built from a list of measured and predicted phases of these elements, in the same method. Most of those were relaxed by a learned potential and then loosely by DFT, which in a few left the potential's cell as it was.", "The formation energy leaves out zero-point energy, which matters with so much hydrogen.", "The cohesive energy is relative to free atoms, and not to free molecules.", "An organic compound can lie far above the hull and still keep, since its bonds change only over high barriers.", "The groups are judged by their atoms' distances, and leave out bonds to metals.", "A label such as C1 counts that element's sites, in the structure's order.", "The formation energy is relative to graphite, H₂ molecules, N₂ molecules and orthorhombic S₈.", "Our list of phases has no other structure of this formula, so none was compared."], "caution": "Some of these results are doubtful; see the notes after them.", "structure": {"cell": {"a": 5.174, "b": 18.167, "c": 7.015, "beta": 110.22}, "sites": [["C", "2e", -0.003, 0.25, 0.2292], ["C", "2e", 0.8648, 0.25, 0.372], ["C", "4f", 0.0115, 0.1183, 0.215], ["C", "4f", 0.0721, 0.1856, 0.1485], ["C", "4f", 0.1201, 0.6172, 0.6386], ["C", "4f", 0.1938, 0.6805, 0.5613], ["C", "4f", 0.2059, 0.2113, 0.0085], ["C", "4f", 0.3345, 0.1758, 0.8879], ["C", "4f", 0.4668, 0.5625, 0.2819], ["H", "4f", 0.0597, 0.0666, 0.1577], ["H", "4f", 0.1621, 0.5641, 0.5847], ["H", "4f", 0.2954, 0.6786, 0.4493], ["H", "4f", 0.2617, 0.5865, 0.2193], ["H", "4f", 0.4251, 0.0848, 0.5673], ["H", "4f", 0.4514, 0.5028, 0.2877], ["N", "4f", 0.4558, 0.2133, 0.7781], ["S", "4f", 0.34, 0.0796, 0.8824]], "relaxed_in": "r²SCAN+rVV10", "before_relaxation": {"source": "a measured one from the Crystallography Open Database", "space_group": "P2_1/m", "cell": {"a": 5.226, "b": 18.397, "c": 7.14, "beta": 109.44}, "sites": [["C", "2e", 0.0027, 0.25, 0.2288], ["C", "2e", 0.87, 0.25, 0.3699], ["C", "4f", 0.0177, 0.1199, 0.2138], ["C", "4f", 0.0772, 0.1861, 0.1491], ["C", "4f", 0.1148, 0.6188, 0.6414], ["C", "4f", 0.1876, 0.681, 0.5654], ["C", "4f", 0.2113, 0.2121, 0.01], ["C", "4f", 0.3383, 0.1768, 0.8897], ["C", "4f", 0.469, 0.5635, 0.279], ["H", "4f", 0.064, 0.0759, 0.1631], ["H", "4f", 0.1547, 0.5731, 0.5955], ["H", "4f", 0.2766, 0.6778, 0.4693], ["H", "4f", 0.2877, 0.5849, 0.2232], ["H", "4f", 0.4373, 0.0851, 0.5906], ["H", "4f", 0.4527, 0.5109, 0.2934], ["N", "4f", 0.4593, 0.2134, 0.781], ["S", "4f", 0.3407, 0.0812, 0.8839]]}}, "values": {"formation_energy_eV_per_atom": 0.047, "energy_above_hull_meV_per_atom": 219, "cohesive_energy_eV_per_atom": 5.18, "band_gap_eV": 1.85, "gap_is_direct": true, "least_direct_gap_eV": 1.85, "density_g_per_cm3": 1.59, "volume_Å3_per_atom": 9.67, "magnetic_order": "none", "covalent_groups_of_non_metals_per_formula_unit": {"C16H12N2S2": 1}, "dimensions_of_bonding": 0, "is_polar": false, "nearest_neighbours_Å": {"C–H": 1.08, "N–N": 1.33, "C–N": 1.34, "C–C": 1.38, "C–S": 1.75}, "neighbours": {"C1, C2, C4 and C7": "3 C at 1.38 to 1.46 Å", "C3, C5 and C6": "1 H at 1.08 to 1.09 Å and 2 C at 1.38 to 1.41 Å (C–C–C 119 to 123°)", "C8": "1 N at 1.34 Å, 1 C at 1.40 Å (N–C–C 122°) and 1 S at 1.75 Å", "C9": "3 H at 1.09 Å and 1 S at 1.79 Å", "H1, H2, H3, H4, H5 and H6": "1 C at 1.08 to 1.09 Å", "N": "1 N at 1.33 Å and 1 C at 1.34 Å (N–N–C 121°)", "S": "2 C at 1.75 and 1.79 Å (102° apart)"}, "lowest_mixture_of_other_formulas": [{"formula": "C", "share_of_atoms": 0.469}, {"formula": "(NH4)2S", "space_group": "Fm-3m", "share_of_atoms": 0.258, "formation_energy_eV_per_atom": -0.377, "structure_is_from": "OQMD"}, {"formula": "CH4", "space_group": "I-43m", "share_of_atoms": 0.156, "formation_energy_eV_per_atom": -0.258, "structure_is_from": "the Materials Project"}, {"formula": "(NH4)2S5", "space_group": "P2_1/c", "share_of_atoms": 0.117, "formation_energy_eV_per_atom": -0.3, "structure_is_from": "the Materials Project"}], "energy_above_that_mixture_meV_per_atom": 219}, "measured": ["Measured at 160 K: a = 5.226 Å, b = 18.397 Å, c = 7.140 Å and β = 109.44° (Rahanyan et al., Organic & Biomolecular Chemistry, 2009; COD 7150605). The relaxed volume is 4.4% smaller. In the measured cell, the relaxed fractional coordinates put every atom but H within 0.06 Å of its measured place, and every H within 0.20 Å. A measured place of H is often rough, above all where it was found with X-rays, which hardly see H and put it too near the atom that it is bonded to."], "notes_on_the_results": {"notes": ["The strongest bonds, judged by their lengths, form separate C₁₆H₁₂N₂S₂ groups, and the shortest contact between those is H–H at 2.25 Å. Between atoms other than H it is C–N at 3.38 Å.", "No moments survive from a start with parallel spins.", "The band gap is direct, at the zone-boundary point k = (0.5, 0, 0). Here k is in the reciprocal axes of the conventional cell.", "In our tests on crystals of molecules, so narrow a gap in r²SCAN+rVV10 was typically 25 to 40% narrower than HSE06's, which may itself be too narrow."]}, "run_times": {"relaxation_and_ground_state": ["The learned potential PET-MAD, first guess at the structure, which DFT may not use (64 atoms): 33 s on 4 vCPUs (AMD EPYC).", "r²SCAN+rVV10 single point (64 atoms, 16 k-points, spin-polarised): 17 s on 16 vCPUs (AMD EPYC).", "r²SCAN+rVV10 relaxation, 3 runs (64 atoms): from 10 s (20 k-points, 2 steps) to 33 s (16 k-points, 13 steps) on 16 vCPUs (AMD EPYC), summing to 68 s.", "r²SCAN+rVV10 single point with band energies, 2 runs (64 atoms, 20 k-points): 11 s (bands at 5 k-points) and 22 s (bands at 52 k-points) on 16 vCPUs (AMD EPYC).", "Together these used 34 vCPU-minutes."]}}